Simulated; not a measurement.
{"formula": "YZnAl", "space_group": "P6_3/mmc", "property": "surface energy and work function", "of": {"face": "(0 0 0 1)", "terminations": ["ZnAl, with Y at 1.82 Å beneath it as cut", "Y, with ZnAl at 1.82 Å beneath it as cut"]}, "method": {"name": "r²SCAN on a slab", "program": "dft", "known_error": "In our r²SCAN tests, work functions were 0.2 eV too low on average and up to 0.7 (37 faces of 16 crystals), and five elements' mean surface energies within 21% of measurement; compounds' are untested."}, "notes": ["The surface stress is rough: in our test on one face of a metal, it went from 0.8 to 1.9 N/m with the mesh and the thickness.", "The cut breaks 17.6 Y–Al (3.14 Å), 17.6 Y–Zn (3.14 Å) and 5.9 Y–Y (3.65 Å) bonds per nm², for the two new faces together.", "The slab's two sides differ, so its energy and stress are their means, and any pair of numbers is in the order of the terminations.", "The slab is bare and stoichiometric. A learned potential (PET-OMat) chose its cut and starting positions, from which r²SCAN relaxed it, with its middle held. A reconstruction may have been missed, and no other thickness was tried.", "The remaining notes are on the crystal's structure and ground state.", "A real form can lie above another if it is made at high pressure or temperature. DFT can also misrank two forms, as r²SCAN puts rutile above anatase, and hcp Co above bcc."], "caution": "The crystal's structure or ground state is in some doubt; see the notes after the results.", "values": {"mean_surface_energy_J_per_m2": 1.34, "work_function_eV": [4.3, 2.7], "mean_tensile_surface_stress_averaged_over_directions_N_per_m": 0.4, "outer_atoms_move_out_from_slab_middle_A": [{"Zn": -0.35, "Al": -0.22}, {"Y": -0.04}]}, "structure": {"cell": {"a": 4.432, "c": 7.298}, "sites": [["Y", "2a", 0, 0, 0], ["Zn", "2c", "1/3", "2/3", 0.25], ["Al", "2d", "1/3", "2/3", 0.75]], "relaxed_in": "r²SCAN", "starting_structure": "a calculated one from the Materials Project", "slab": {"atoms": 12, "thickness_A": 14.6, "surface_cell": {"a": 4.43, "b": 4.43, "gamma": 120.0}}}, "ground_state": {"method": "r²SCAN", "program": "dft", "energy_above_hull_meV_per_atom": 9, "magnetic_order": "none"}, "notes_on_the_results": {"notes": ["The remaining notes are on the crystal's structure and ground state.", "The crystal lies 9 meV per atom above another structure of this formula, one built by analogy with a form of HoRhAl, in space group Pnma."]}, "run_times": {"this_property": ["The learned potential PET-OMat, first guess at the structure, which DFT may not use (6 atoms): 10 s on 4 vCPUs (Intel Xeon).", "The learned potential PET-OMat, screening and relaxations of candidate slabs, 3 runs (at most 112 atoms): from 38 s (1 face) to 3.5 min (13 faces) on 16 vCPUs, summing to 4.8 min.", "r²SCAN relaxation in a fixed cell (30 atoms, 36 k-points, cell with vacuum, 5 steps): 36 s on 16 vCPUs (AMD EPYC).", "r²SCAN relaxation in a fixed cell (12 atoms, 81 k-points, cell with vacuum, 5 steps): 14 s on 4 vCPUs (AMD EPYC 9R45).", "r²SCAN single point, 4 runs: from 16 s (6 atoms, 1,521 k-points) to 67 s (30 atoms, 78 k-points, cell with vacuum) on 4 vCPUs, summing to 2.9 min.", "r²SCAN relaxation in a fixed cell, 2 runs (24 atoms, 45 k-points, cell with vacuum): 21 s (4 steps) and 43 s (7 steps) on 16 vCPUs (AMD EPYC).", "r²SCAN single point, 2 runs (24 atoms, 104 k-points, cell with vacuum): 29 s each on 16 vCPUs (AMD EPYC).", "r²SCAN single point (6 atoms, 1,768 k-points): 39 s on 4 vCPUs (AMD EPYC).", "Together these used 2.3 vCPU-hours.", "These runs were for 4 cuts of its faces together."]}}